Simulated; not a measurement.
{"formula": "Rb2Se", "space_group": "Fm-3m", "property": "Seebeck coefficient against doping and temperature", "of": {"carriers": "electrons"}, "method": {"name": "Boltzmann equation at a constant relaxation time, on HSE06's bands with spin–orbit coupling, as our own script fitted them to its levels and r²SCAN's", "program": "The DFT code and BoltzTraP2 26.3.1", "known_error": "In our only tests with gaps over 1 eV in r²SCAN, on three oxides and TiCoSb, whose gaps reach 2.2 eV, it fell short of all 14 measured coefficients, typically by a third."}, "notes": ["BoltzTraP2 interpolated the bands from 37 k-points that symmetry leaves distinct, and misses further points near the edges by about 1 meV.", "Each mass is that of one parabolic band with as many electrons and the same conductivity or Seebeck coefficient.", "While one sign of carrier conducts, the coefficient depends on how the relaxation time changes with energy, and not on its length. The second set of values has scattering in proportion to the density of states, which in doped crystals missed measurements by more, nearly always falling short, and sometimes had the wrong sign.", "The highest power factor is sought among the dopings of 10¹⁷ to 10²¹ per cm³ that give the coefficient the carriers' own sign, and leave the Fermi level within 0.5 eV of the gap.", "Doping only moves the Fermi level in the static crystal's bands, which is crude at 10²¹ per cm³. Phonon drag and polarons are left out, and whether the crystal can be so doped or so heated isn't calculated.", "The remaining notes are on the crystal's structure and ground state.", "The gap in r²SCAN+rVV10 is typically 20 to 30% too narrow, by our tests."], "caution": "Some of these results are doubtful; see the notes after them.", "values": {"net_doping_per_cm3": [1e+18, 1e+19, 1e+20, 1e+21], "seebeck_coefficient_microvolt_per_K": {"300 K": [-351, -166, -47, null], "600 K": [-440, -247, -89, null], "900 K": [-494, -298, -125, null]}, "seebeck_coefficient_with_scattering_by_density_of_states_microvolt_per_K": {"300 K": [-302, -127, -28, null], "600 K": [-392, -202, -58, null], "900 K": [-444, -250, -86, null]}, "conductivity_over_relaxation_time_1e18_per_ohm_m_s": {"300 K": [0.084, 0.84, 7.9, null], "600 K": [0.082, 0.82, 7.8, null], "900 K": [0.08, 0.8, 7.6, null]}, "fermi_level_above_the_conduction_band_bottom_eV": {"300 K": [-0.04, 0.04, 0.23, null], "600 K": [-0.13, 0.0, 0.22, null], "900 K": [-0.25, -0.06, 0.2, null]}, "conductivity_mass_in_electron_masses": {"300 K": [0.33, 0.34, 0.36, null], "600 K": [0.34, 0.35, 0.36, null], "900 K": [0.35, 0.35, 0.37, null]}, "seebeck_mass_in_electron_masses": {"300 K": [0.33, 0.33, 0.34, null], "600 K": [0.33, 0.33, 0.34, null], "900 K": [0.33, 0.34, 0.34, null]}, "highest_power_factor_over_relaxation_time_1e10_W_per_m_K2_s": {"300 K": 2.4, "600 K": 6.6, "900 K": 12}, "doping_at_that_power_factor_per_cm3": {"300 K": 2e+19, "600 K": 5e+19, "900 K": 9e+19}, "seebeck_coefficient_at_that_power_factor_microvolt_per_K": {"300 K": -134, "600 K": -134, "900 K": -135}, "gap_of_these_bands_eV": 2.64}, "structure": {"cell": {"a": 7.98}, "sites": [["Rb", "8c", 0.25, 0.25, 0.25], ["Se", "4a", 0, 0, 0]], "relaxed_in": "r²SCAN+rVV10", "starting_structure": "a measured one from the Crystallography Open Database"}, "ground_state": {"method": "r²SCAN+rVV10", "program": "dft", "energy_above_hull_meV_per_atom": 0, "magnetic_order": "none"}, "notes_on_the_results": {"notes": ["The bands are r²SCAN's, corrected by a fit to HSE06's own levels at 44 k-points. Near the edges the fit misses a point that is left out of it by about 1 meV, on average.", "The bands have a gap of 2.64 eV, against a gap of 2.18 eV in r²SCAN with spin–orbit coupling.", "Within 0.3 eV of their bottom, the conduction bands have minima at Γ (one valley).", "A null Seebeck coefficient at one doping is where the Fermi level would lie over 0.5 eV beyond the gap, which wasn't calculated."]}, "run_times": {"this_property": ["r²SCAN single point, 2 runs (3 atoms): 2 s (4×4×4 k-mesh) and 5 s (7×7×7 k-mesh) on 4 vCPUs (AMD EPYC).", "r²SCAN single point with band energies, 2 runs (3 atoms, 4×4×4 k-mesh): 4 s (bands at 33 k-points) and 4 s (bands at 6 k-points) on 4 vCPUs (AMD EPYC).", "r²SCAN+SOC single point with band energies, 5 runs (3 atoms, 4×4×4 k-mesh): from 6 s (bands at 8 k-points) to 9 s (bands at 43 k-points) on 4 vCPUs, summing to 38 s.", "Gaussian-process model of a hybrid's correction to the bands, 3 runs: 1 s each on 4 vCPUs (AMD EPYC), summing to 3 s.", "HSE06+SOC single point with band energies, 2 runs (3 atoms, 4×4×4 k-mesh, light settings): 29 s (bands at 8 k-points) and 33 s (bands at 28 k-points) on 16 vCPUs.", "BoltzTraP2, band interpolation and Boltzmann transport (3 atoms, 4 bands, 37 irreducible k-points): 4 s on 4 vCPUs (AMD EPYC).", "BoltzTraP2, band interpolation and search for valleys (3 atoms, 4 bands, 37 irreducible k-points): 2 s on 4 vCPUs (AMD EPYC).", "Together these used 21 vCPU-minutes."]}}